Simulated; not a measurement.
{"formula": "C16H26O2S2", "space_group": "P-1", "property": "band gap", "method": {"name": "HSE06, without phonons or spin–orbit coupling, but for the values that name the coupling", "program": "dft", "known_error": "In our tests on crystals of molecules or rare-gas atoms, HSE06's gap was 2 to 4.6 eV narrower than our G₀W₀'s and 3.8 narrower than one measured band gap, though 0.3 above one edge of absorption."}, "notes": ["Coordinates of k are in the reciprocal axes of the conventional cell."], "structure": {"cell": {"a": 5.767, "b": 6.419, "c": 10.821, "alpha": 82.47, "beta": 90.68, "gamma": 85.21}, "sites": [["C", "2i", 0.0271, 0.2799, 0.1501], ["C", "2i", 0.0173, 0.2991, 0.5701], ["C", "2i", 0.0337, 0.0851, 0.6443], ["C", "2i", 0.18, 0.5613, 0.4226], ["C", "2i", 0.197, 0.3626, 0.4922], ["C", "2i", 0.2189, 0.788, 0.843], ["C", "2i", 0.3299, 0.7666, 0.9732], ["C", "2i", 0.3668, 0.667, 0.7566], ["H", "2i", 0.0205, 0.4406, 0.1013], ["H", "2i", 0.1381, 0.9579, 0.3258], ["H", "2i", 0.1026, 0.2832, 0.2424], ["H", "2i", 0.1416, 0.1786, 0.0991], ["H", "2i", 0.1182, 0.9652, 0.5931], ["H", "2i", 0.2256, 0.8555, 0.0354], ["H", "2i", 0.2771, 0.6606, 0.6679], ["H", "2i", 0.3209, 0.611, 0.363], ["H", "2i", 0.3513, 0.2553, 0.4869], ["H", "2i", 0.3423, 0.6011, 1.0137], ["H", "2i", 0.4064, 0.504, 0.7999], ["H", "2i", 0.5047, 0.8198, 0.9711], ["H", "2i", 0.5301, 0.7381, 0.7383], ["O", "2i", 0.4519, 0.1202, 0.748], ["S", "2i", 0.2098, 0.0774, 0.7874]], "relaxed_in": "r²SCAN+rVV10", "starting_structure": "a measured one from the Crystallography Open Database"}, "values": {"band_gap_eV": 4.64, "gap_type": "indirect, but nearly direct", "valence_top_at": "zone-boundary point k = (0.5, 0, −0.5)", "conduction_bottom_at": "zone-boundary point k = (0.5, 0, 0)", "least_direct_gap_eV": 4.66, "least_direct_gap_at": "zone-boundary point k = (0.5, 0, −0.5)", "band_gap_with_spin_orbit_eV": 4.64}, "ground_state": {"method": "r²SCAN+rVV10", "program": "dft", "energy_above_hull_meV_per_atom": 118, "band_gap_eV": 3.75, "magnetic_order": "none"}, "notes_on_the_results": {"notes": ["At their nearest, the two edges' k-points lie 0.29 Å⁻¹ apart.", "Spin–orbit coupling doesn't change the gap in r²SCAN on this structure, and so is taken not to change HSE06's.", "The remaining notes are on the crystal's structure and ground state.", "Its volume ends 8% smaller than in the measured structure from which it began. The calculation leaves out thermal and zero-point expansion."]}, "run_times": {"this_property": ["HSE06 single point with band energies (46 atoms, 18 k-points, bands at 7 k-points): 16 s on 16 vCPUs (AMD EPYC).", "r²SCAN single point, 2 runs (46 atoms): 4 s (24 k-points) and 9 s (108 k-points) on 16 vCPUs (AMD EPYC).", "r²SCAN single point with band energies, 3 runs (46 atoms, 24 k-points): from 7 s (bands at 15 k-points) to 21 s (bands at 131 k-points) on 16 vCPUs, summing to 39 s.", "r²SCAN+SOC single point with band energies (46 atoms, 24 k-points, with a search for the band edges over many further k-points): 12 s on 16 vCPUs (AMD EPYC).", "Together these used 21 vCPU-minutes.", "Of these, the runs added for a study of the band edges with spin–orbit coupling (methods run: r²SCAN, r²SCAN+SOC) used 17 vCPU-minutes.", "A calculation may also rest on runs that weren't added for it."]}}